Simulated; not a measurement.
{"formula": "K2PaI2Br4", "space_group": "C2/m", "property": "effective masses", "method": {"name": "r²SCAN+rVV10 without spin–orbit coupling or phonons, as the bare bands' conductivity masses, averaged over each edge's carriers at 300 K", "program": "The DFT code and BoltzTraP2 26.3.1"}, "notes": ["A carrier's mass is the harmonic mean over directions.", "The distance to the next band is the least at one k-point, among the states within 0.1 eV of the edge.", "A density-of-states mass is that of one band with both spins which would hold as many carriers.", "The moments are held in their order, which a real crystal may have lost at 300 K. Another order, even of nearly the same energy, can halve or double a heavy mass.", "Values are capped at 50 mₑ. A heavier mass is only rough, and the interpolation's noise can make it far too light.", "In reality an actinide's 5f bands are much changed by spin–orbit coupling and by correlation, which are left out, so the figures for any edge that is made of them are only a rough guide.", "Coordinates of k are in the reciprocal axes of the conventional cell.", "The remaining notes are on the crystal's structure and ground state.", "Few compounds of Pa have been made, so a missing competing phase is likelier than usual.", "A partly filled 5f shell has several states in r²SCAN, and a calculation can end in one that is up to 0.1 eV per atom above the lowest, with another gap and another ranking of the magnetic orders.", "r²SCAN puts the filled 5f levels of protactinium too high and the empty ones too low, so the real gap may be much wider than r²SCAN's, as it was by 1.5 to 2 eV in our tests of three dioxides.", "With spin–orbit coupling a gap in r²SCAN+rVV10 is usually too narrow, so it needn't be nearer the real one than the gap without.", "r²SCAN+rVV10 can choose the wrong magnetic order, or give one to a crystal that really has none."], "caution": "Some of these results are doubtful; see the notes after them.", "structure": {"cell": {"a": 13.881, "b": 7.673, "c": 7.833, "beta": 124.64}, "sites": [["K", "4i", 0.245, 0, 0.7919], ["Pa", "2a", 0, 0, 0], ["I", "4i", 0.2572, 0, 0.3574], ["Br", "8j", 0.0503, 0.253, 0.8047]], "relaxed_in": "r²SCAN+rVV10", "starting_structure": "a calculated one from the Alexandria database"}, "values": {"electron_mass_mₑ": 9.9, "electron_masses_by_direction_mₑ": {"at 19° from the normal to the bc plane": 6.2, "along b": 12, "at 19° from c": 18}, "electron_density_of_states_mass_mₑ": 5.4, "effective_density_of_conduction_states_at_300_K_per_cm3": 3.1e+20, "conduction_bottom_at": "zone-boundary point k = (0, 0, 0.5)", "distance_to_the_next_conduction_band_of_its_spin_eV": 0.0, "distance_to_the_conduction_bottom_of_the_other_spin_eV": 0.51, "hole_mass_mₑ": "over 50", "hole_masses_by_direction_mₑ": {"at 25° from the normal to the bc plane": "over 50", "along b": "over 50", "at 11° from [10−1]": "over 50"}, "hole_density_of_states_mass_mₑ": 22, "effective_density_of_valence_states_at_300_K_per_cm3": 2.6e+21, "valence_top_at": "zone-boundary point k = (1, 0, 0)", "distance_to_the_next_valence_band_of_its_spin_eV": 1.95, "distance_to_the_valence_top_of_the_other_spin_eV": 1.96}, "ground_state": {"method": "r²SCAN+rVV10", "program": "dft", "energy_above_hull_meV_per_atom": 18, "magnetic_order": "ferromagnetic", "kind_of_order_is_decided_in_this_method": false}, "notes_on_the_results": {"notes": ["The valence band comes within 0.02 eV of its top at the zone-boundary point k = (0, 0, 0.5) too.", "Holes, whose edge lies at the zone-boundary point k = (1, 0, 0): 3000 mₑ at 25° from the normal to the bc plane, 3200 along b and 9500 at 11° from [10−1], with a harmonic mean of 4000. Their band comes within 0.02 eV of that edge at the zone-boundary point k = (0, 0, 0.5), where the gap counts as direct. Their density-of-states mass, that of one band with both spins which would hold as many carriers as all their valleys do, is 22.0 mₑ. At the edge's own wavevector, the next band of its spin lies 2.10 eV lower. Among the states within 0.1 eV of the edge, that vertical distance falls to about 1.95 eV. The other spin's edge lies about 1.96 eV lower.", "The gap of these bands, 1.17 eV, is well under HSE06's, 3.26, so their edges may be other states than the real ones, or have other shapes.", "The remaining notes are on the crystal's structure and ground state.", "The ground state's moments on protactinium are the spins alone, without the orbital moments that spin–orbit coupling brings. The real moments on protactinium, and their order, may be quite different, or they may vanish.", "The magnetic order is undecided, since the lowest states are too close to rank with confidence. The spins lie 7.7 Å or more apart and hardly couple, so they would be paramagnetic at all but the lowest temperatures.", "The gap depends on the order: in r²SCAN+rVV10 and on the same k-points, another state, with opposed spins and no net moment, has a gap that is 0.06 eV wider."], "on_the_method": {"known_error": "We have no test on magnets or on bands as narrow as its electrons' and holes', whose masses depend strongly on the functional, and whose real carriers often hop as small polarons."}}, "run_times": {"this_property": ["r²SCAN+rVV10 single point with band energies, 4 runs (9 atoms, 120 k-points, spin-polarised): from 17 s (bands at 50 k-points) to 46 s (bands at 320 k-points) on 16 vCPUs, summing to 2.1 min.", "BoltzTraP2, band interpolation and Boltzmann transport (9 atoms, 5 bands, 268 irreducible k-points): 4 s on 4 vCPUs (Intel Xeon).", "Together these used 34 vCPU-minutes."]}}